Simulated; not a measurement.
{"formula": "SrY(BO3)2", "space_group": "R-3", "property": "magnetic ordering temperature, exchange couplings and magnons", "method": {"name": "r²SCAN linear response, with a classical Monte Carlo", "program": "The DFT code and UppASD 6.0.2"}, "notes": ["These values belong to the calculated collinear order, which may well not be the real one, and another order would have others.", "The spins are turned slightly, with all the electrons free to relax, and the energy is mapped on E = −Σ J e·e over pairs of unit vectors, so a positive J favours parallel spins.", "The Curie–Weiss temperature is much rougher than an ordering temperature, and can have the wrong sign where couplings compete.", "A coupling's neighbours are the number of such pairs that an atom of its first site has, on average.", "The remaining notes are on the crystal's structure and ground state.", "r²SCAN can give a metal moments that are too large, or that the real one lacks, and can choose the wrong order."], "caution": "Some of these results are doubtful; see the notes after them.", "values": {"curie_temperature_K": 58, "mean_field_temperature_K": 141, "curie_weiss_temperature_K": 141, "model_keeps_the_order": true, "magnon_bandwidth_meV": 639, "spin_wave_stiffness_meV_Å2": 411, "exchange_stiffness_pJ_per_m": 1.2, "mean_spins_with_what_they_induce_μB": {"O": 0.17}, "chief_couplings": [{"pair": "O–O", "distance_Å": 2.37, "neighbours": 2, "J_meV": 14.6}, {"pair": "O–O", "distance_Å": 3.13, "neighbours": 2, "J_meV": 0.15}, {"pair": "O–O", "distance_Å": 3.25, "neighbours": 1, "J_meV": 0.13}, {"pair": "O–O", "distance_Å": 3.28, "neighbours": 2, "J_meV": -0.05}, {"pair": "O–O", "distance_Å": 3.35, "neighbours": 1, "J_meV": 0.2}, {"pair": "O–O", "distance_Å": 3.48, "neighbours": 2, "J_meV": 0.37}, {"pair": "O–O", "distance_Å": 4.53, "neighbours": 1, "J_meV": 1.9}, {"pair": "O–O", "distance_Å": 5.09, "neighbours": 1, "J_meV": 0.7}, {"pair": "O–O", "distance_Å": 5.12, "neighbours": 2, "J_meV": 0.21}, {"pair": "O–O", "distance_Å": 5.12, "neighbours": 2, "J_meV": -0.07}, {"pair": "O–O", "distance_Å": 5.12, "neighbours": 2, "J_meV": 0.04}, {"pair": "O–O", "distance_Å": 6.54, "neighbours": 2, "J_meV": 0.8}, {"pair": "O–O", "distance_Å": 6.54, "neighbours": 2, "J_meV": 0.0}]}, "structure": {"cell": {"a": 5.124, "c": 17.568}, "sites": [["Sr", "3a", 0, 0, 0], ["Y", "3b", 0, 0, 0.5], ["B", "6c", 0, 0, 0.244], ["O", "18f", 0.0295, 0.2804, 0.2445]], "relaxed_in": "r²SCAN", "starting_structure": "a calculated one from the Alexandria database"}, "ground_state": {"method": "r²SCAN", "program": "dft", "energy_above_hull_meV_per_atom": 117, "magnetic_order": "ferromagnetic", "kind_of_order_is_decided_in_this_method": false}, "notes_on_the_results": {"notes": ["No d or f shell in it has a moment of over 0.25 μB, so the model takes the atoms with the largest moments for its spins. Such moments needn't act as rigid spins, so its temperatures may be far off.", "An oxide or a halide without a gap is often a false metal, whose couplings can be far from the real crystal's.", "In this calculation it is a metal.", "All of one atom's couplings add up to: O +36.5 meV. The model fades them out between 12 and 24 Å, and each sum is of the faded ones, though the chief couplings are given whole.", "In the model this order is stable against every small turn, so no spiral, canting or other order lies lower.", "Moments this small change their size as they turn, which the model leaves out, so the temperatures may be wrong by a factor of two or more.", "The magnons are from linear spin-wave theory without anisotropy. Their stiffness is the geometric mean of three principal values that run from 210 to 580 meV Å². The higher magnons would be broadened by the electrons' spin flips. The model holds these small moments at a fixed size, so its magnons may be far off.", "The response is on a k-mesh of 800 points, with a smearing of 0.1 eV.", "A metal's distant couplings converge slowly. In our test on 142 metals of up to 16 atoms, by the force theorem, a k-mesh 1.5 times as fine, with the couplings faded out by 36 Å, changed the mean-field temperature by a median 1%. It changed those stiffnesses and magnon speeds that we would give as values by a median 3%, and one in ten by over 14%, and it reversed the order's stability against small turns in 9 of the metals.", "The remaining notes are on the crystal's structure and ground state.", "The magnetic order is undecided, since a rougher run with opposed spins, which are slight within the atomic spheres, ended near or below parallel spins and wasn't followed up.", "The crystal's carriers and moments are those of holes in its anions' p bands. A functional without exact exchange spreads such holes too far, and so can a hybrid on the same symmetric structure. A real crystal would probably trap them, on single anions or in bonds between two, and not be a magnetic metal."]}, "run_times": {"this_property": ["r²SCAN single point (10 atoms, 128 k-points, spin-polarised, light settings): 7 s on 4 vCPUs (AMD EPYC).", "r²SCAN single point with exchange couplings (10 atoms, 800 k-points, spin-polarised): 11 min on 8 vCPUs (Intel Xeon).", "UppASD, classical Heisenberg Monte Carlo temperature scan with the model's ground state and spin waves (6 spins and 7,842 couplings per cell, supercells of some thousands of spins): 4.1 min on 2 vCPUs (AMD EPYC).", "Together these used 99 vCPU-minutes."]}}